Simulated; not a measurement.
{"material": "amorphous Al₅₇Ge₃₁Y₁₂ oxide", "family": "silicate glasses and oxynitrides", "design": {"base": "Al", "second": "Y", "second_percent": 12, "third": "Ge", "third_percent": 31, "fourth": null, "fourth_percent": 0, "nitrogen": 0}, "nominal_atomic_percent": {"Al": 21.47, "Ge": 11.68, "O": 62.34, "Y": 4.52}, "method": "One cell of this glass, which learned potentials quenched from the melt and DFT then relaxed. One cell's values scatter about the glass's. Springs kept the hot anions from pairing. So fast a quench leaves more disorder than a real glass has, and the composition may really crystallise or unmix. VASP then calculated the cells in r²SCAN+rVV10 at one k-point, without spin. A cell counts as relaxed if no force is over 0.15 eV/Å. A learned potential proposes how the ions follow a strain or a field, and directions in which it slides are pinned. That can leave one cell's modulus a fifth too high. The moduli are Voigt's averages, an upper bound. Neighbours are counted within 1.32 times the cation's usual distance to its three nearest anions, and their means are over the cations. The mean bond length averages each kind of bond's median. The formation energy is from the elements' crystals and molecules, whose runs had their own cutoff and k-meshes, with no correction. The electrons' responses are plain r²SCAN's. The spectrum is of independent electrons on a finer mesh, with the empty bands raised by HSE06's shift. Tauc's line is fitted where α is 30,000 to 200,000 per cm, and no gap is given where it ends well below the cells' lowest transitions. The index is at 633 nm, from ε∞ in a finite field, with that spectrum's dispersion.", "check_against_measurements": {"summary": "Against measurements on dense films and bulk glasses of oxides and oxynitrides, this method's mean error, and its root-mean-square error in a change, were: density 1% low and 5% (45 cases); Young's modulus 18% low and 21% (29 cases); index 1% high and 3% (34 cases); dielectric constant κ 3% low and 37% (76 cases); Tauc gap 13% low and 23% (31 cases, and 1 with no value). Over amorphous materials of all sorts, they were 1% high and 2% for 50 bond lengths, and 1% high and 13% for 53 coordination numbers. No formation energy or thermal conductivity was compared.", "properties": {"density": {"bar": "met", "least_change_taken_as_resolved": "12%"}, "Young's modulus": {"bar": "missed, with an error in a change of 21% (23% among films), against a bar of 11% and 64% for predicting no change", "least_change_taken_as_resolved": "26%"}, "refractive index": {"bar": "missed, with an error in a change of 4.1% among films, against a bar of 3.5% and 19% for predicting no change", "least_change_taken_as_resolved": "7%"}, "dielectric constant κ": {"bar": "missed, with an error in a change of 37% (45% among films), against a bar of 15% and 90% for predicting no change", "least_change_taken_as_resolved": "57%"}, "Tauc gap": {"bar": "missed, with an error in a change of 23%, against a bar of 9% and 39% for predicting no change", "least_change_taken_as_resolved": "26%"}, "mean bond length": {"bar": "missed, with an error in a change of 2.7% among films, against a bar of 2% and 22% for predicting no change", "least_change_taken_as_resolved": "4%"}, "mean coordination number": {"bar": "missed, with an error in a change of 13% (15% among films), against a bar of 10% and 69% for predicting no change", "least_change_taken_as_resolved": "17%"}}}, "atoms_in_the_cell": {"Al": 21, "Ge": 12, "O": 63, "Y": 5}, "density_g_per_cm3": 3.665, "youngs_modulus_gpa": 86.548, "mean_coordination": 4.474, "mean_bond_length_angstrom": 1.874, "formation_energy_ev_per_atom": -2.763, "static_dielectric_constant": 8.448, "refractive_index": 1.7, "tauc_gap_ev": 5.164, "bulk_modulus_gpa": 73.356, "shear_modulus_gpa": 33.202, "electronic_dielectric_constant": 2.838, "hse06_gap_between_levels_at_gamma_ev": 4.954, "failures": [], "structure_from_the_learned_potential": {"cubic_cell_side_angstrom": 10.957, "positions_angstrom": {"Al": [[7.213, 7.599, 2.394], [1.809, 6.026, 2.565], [4.347, 7.728, 1.623], [7.877, 5.159, 5.734], [7.232, 0.015, 9.558], [2.672, 3.71, 4.774], [4.695, 1.345, 10.746], [10.196, 7.441, 3.228], [6.854, 3.358, 4.111], [4.879, 1.308, 5.049], [8.678, 2.505, 8.72], [9.789, 4.469, 2.984], [10.117, 0.461, 10.389], [6.68, 10.752, 4.069], [8.83, 5.584, 8.818], [4.835, 3.966, 6.65], [7.204, 9.666, 7.09], [0.534, 1.545, 7.599], [3.032, 5.797, 10.838], [3.811, 10.756, 2.473], [9.196, 8.741, 9.16]], "Ge": [[3.403, 6.699, 5.991], [10.3, 3.767, 0.006], [0.535, 1.996, 4.42], [6.135, 7.745, 5.161], [2.783, 3.31, 9.172], [0.456, 10.368, 2.319], [5.595, 4.956, 1.443], [6.534, 10.065, 1.298], [0.637, 7.715, 6.085], [3.829, 0.902, 7.85], [6.155, 4.174, 9.553], [1.113, 9.807, 8.539]], "O": [[7.405, 10.901, 2.507], [10.92, 8.653, 2.126], [2.86, 5.011, 9.321], [7.52, 1.279, 8.46], [5.669, 2.756, 10.362], [8.917, 9.371, 7.498], [1.323, 2.951, 8.339], [10.572, 2.914, 3.279], [9.558, 2.165, 10.31], [0.385, 6.582, 7.294], [4.445, 0.204, 9.311], [6.303, 5.368, 10.854], [0.098, 5.884, 3.169], [6.526, 1.659, 4.45], [5.846, 8.657, 6.598], [8.962, 5.162, 7.079], [2.146, 0.451, 7.658], [2.196, 10.144, 2.191], [7.528, 6.8, 5.418], [2.193, 1.93, 3.741], [3.46, 7.529, 7.477], [6.262, 0.282, 0.047], [6.552, 8.703, 3.714], [3.961, 2.71, 7.897], [5.684, 6.634, 2.139], [4.874, 0.461, 6.57], [4.678, 6.865, 4.808], [1.524, 6.184, 0.716], [8.434, 4.289, 4.221], [3.876, 7.407, 10.843], [6.38, 4.154, 5.681], [1.082, 3.452, 5.512], [4.158, 2.853, 5.277], [2.476, 9.322, 9.509], [0.046, 0.301, 8.827], [10.404, 8.202, 4.843], [4.777, 10.88, 3.951], [3.902, 4.705, 0.985], [4.793, 9.475, 1.633], [8.511, 7.175, 9.283], [7.191, 8.533, 0.915], [7.874, 4.054, 9.15], [0.931, 3.368, 0.482], [0.202, 1.04, 5.905], [1.983, 7.216, 5.075], [8.778, 10.286, 10.147], [0.758, 9.335, 6.84], [3.336, 4.933, 6.13], [4.116, 1.194, 1.49], [7.637, 10.418, 5.519], [6.067, 3.832, 2.625], [2.838, 7.464, 2.397], [0.006, 8.748, 9.567], [2.553, 4.586, 3.253], [9.316, 4.369, 1.29], [9.947, 2.53, 7.559], [8.662, 6.853, 2.796], [0.201, 0.046, 0.729], [5.462, 4.808, 8.103], [10.758, 0.203, 3.684], [10.289, 4.788, 9.503], [3.092, 2.221, 10.459], [6.563, 9.601, 8.744]], "Y": [[9.839, 10.249, 5.66], [2.571, 2.869, 1.689], [0.122, 4.468, 7.25], [4.546, 8.666, 8.877], [1.52, 8.379, 0.398]]}}, "structure_relaxed_by_dft": {"cubic_cell_side_angstrom": 10.941, "positions_angstrom": {"Al": [[7.192, 7.584, 2.353], [1.805, 6.014, 2.591], [4.317, 7.726, 1.625], [7.89, 5.122, 5.718], [7.196, 0.053, 9.51], [2.677, 3.687, 4.778], [4.705, 1.361, 10.75], [10.17, 7.42, 3.23], [6.851, 3.321, 4.115], [4.851, 1.278, 5.036], [8.664, 2.544, 8.688], [9.795, 4.436, 2.982], [10.079, 0.493, 10.369], [6.664, 10.704, 4.05], [8.838, 5.615, 8.789], [4.831, 3.954, 6.648], [7.197, 9.596, 7.064], [0.514, 1.565, 7.593], [3.005, 5.765, 10.845], [3.807, 10.727, 2.457], [9.18, 8.755, 9.159]], "Ge": [[3.386, 6.678, 5.99], [10.303, 3.792, 10.934], [0.548, 1.975, 4.422], [6.123, 7.692, 5.123], [2.78, 3.302, 9.181], [0.454, 10.351, 2.306], [5.58, 4.942, 1.447], [6.543, 10.058, 1.268], [0.624, 7.713, 6.105], [3.826, 0.898, 7.854], [6.152, 4.197, 9.536], [1.128, 9.834, 8.525]], "O": [[7.424, 10.861, 2.501], [10.9, 8.632, 2.127], [2.85, 5.009, 9.311], [7.495, 1.329, 8.43], [5.665, 2.785, 10.364], [8.908, 9.352, 7.49], [1.33, 2.946, 8.331], [10.622, 2.894, 3.227], [9.542, 2.202, 10.28], [0.383, 6.622, 7.364], [4.456, 0.217, 9.32], [6.292, 5.383, 10.846], [0.088, 5.859, 3.189], [6.507, 1.624, 4.444], [5.852, 8.574, 6.586], [8.985, 5.189, 7.054], [2.132, 0.454, 7.676], [2.193, 10.131, 2.156], [7.523, 6.748, 5.35], [2.223, 1.898, 3.768], [3.428, 7.532, 7.467], [6.276, 0.326, 0.048], [6.523, 8.676, 3.683], [3.973, 2.709, 7.9], [5.659, 6.63, 2.128], [4.826, 0.416, 6.55], [4.658, 6.809, 4.791], [1.506, 6.155, 0.748], [8.447, 4.233, 4.215], [3.84, 7.375, 10.843], [6.391, 4.12, 5.688], [1.078, 3.441, 5.506], [4.165, 2.84, 5.281], [2.479, 9.307, 9.505], [0.024, 0.327, 8.816], [10.367, 8.174, 4.85], [4.769, 10.832, 3.935], [3.888, 4.675, 0.992], [4.794, 9.464, 1.596], [8.49, 7.191, 9.285], [7.188, 8.52, 0.873], [7.871, 4.091, 9.119], [0.97, 3.392, 0.413], [0.19, 1.036, 5.913], [1.949, 7.17, 5.078], [8.74, 10.305, 10.116], [0.767, 9.346, 6.821], [3.316, 4.908, 6.146], [4.131, 1.201, 1.507], [7.614, 10.361, 5.5], [6.07, 3.823, 2.634], [2.825, 7.452, 2.423], [0.001, 8.775, 9.557], [2.545, 4.566, 3.261], [9.32, 4.367, 1.29], [9.944, 2.58, 7.544], [8.645, 6.849, 2.755], [0.164, 0.078, 0.736], [5.45, 4.83, 8.085], [10.758, 0.193, 3.692], [10.292, 4.831, 9.488], [3.096, 2.199, 10.459], [6.539, 9.612, 8.708]], "Y": [[9.822, 10.235, 5.652], [2.541, 2.839, 1.697], [0.174, 4.499, 7.257], [4.539, 8.627, 8.879], [1.471, 8.331, 0.361]]}}, "run_times": ["melt and quench on the learned potential PET-MAD-S 1.6 (with VASP's single points, to correct its pressure), 6 runs (98 to 101 atoms): 3,896 to 9,522 s each on 4 vCPUs (AMD EPYC, Intel Xeon).", "r²SCAN+rVV10 relaxation in VASP, 6 runs (98 to 101 atoms): 420 to 1,017 s each on 16 vCPUs (AMD EPYC).", "r²SCAN response to a field in VASP, 4 runs (98 to 101 atoms): 870 to 1,689 s each on 16 vCPUs (AMD EPYC, Intel Xeon).", "r²SCAN+rVV10 force constants in VASP, 4 runs (98 to 101 atoms): 830 to 1,391 s each on 16 vCPUs (AMD EPYC, Intel Xeon).", "r²SCAN+rVV10 elastic constants in VASP, 6 runs (98 to 101 atoms): 691 to 1,602 s each on 16 vCPUs (AMD EPYC, Intel Xeon).", "HSE06 levels in VASP, 4 runs (98 to 101 atoms): 93 to 238 s each on 16 vCPUs (AMD EPYC, Intel Xeon).", "r²SCAN optical spectrum in VASP, 4 runs (98 to 101 atoms): 280 to 1,113 s each on 16 vCPUs (AMD EPYC, Intel Xeon)."]}